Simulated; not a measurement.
{"formula": "BaCdAs2O7", "space_group": "P-1", "property": "large polarons", "method": {"name": "r²SCAN, by Fröhlich's model and Feynman's solution of it, from the band masses, the Born charges and the vibrations at Γ", "program": "dft", "known_error": "In our tests on six simple semiconductors and halides, the electrons' coupling lay within 20% of the value that follows from measurements in five (listed by Devreese, arXiv:cond-mat/0004497) and was half of it in CuCl (whose measured phonon we took from memory), and holes, edges of d or f bands and compounds of Pb, Bi or Po weren't tested."}, "notes": ["Spin–orbit coupling is left out. Where an edge is made of the levels of As, other than s levels, it can change that carrier's mass severalfold, and the other values change with the mass.", "Masses are in electron masses, at the polar phonons' energy from each band edge, and α is the Fröhlich coupling. The model leaves out short-range forces, which can trap a carrier whatever its α.", "Here k is in the reciprocal vectors of the cell that is given.", "The remaining notes are on the crystal's structure and ground state.", "The gap in r²SCAN is typically 20 to 30% too narrow, by our tests."], "structure": {"cell": {"a": 5.832, "b": 7.311, "c": 7.751, "alpha": 100.27, "beta": 90.7, "gamma": 97.48}, "sites": [["Ba", "2i", 0.1994, 0.2748, 0.4309], ["Cd", "2i", 0.1862, 0.1647, 0.8979], ["As", "2i", 0.2898, 0.6691, 0.8994], ["As", "2i", 0.3152, 0.777, 0.3144], ["O", "2i", 0.0922, 0.819, 0.891], ["O", "2i", 0.0955, 0.9048, 0.3174], ["O", "2i", 0.2146, 0.4569, 0.7796], ["O", "2i", 0.2841, 0.6161, 0.1138], ["O", "2i", 0.2877, 0.6459, 0.4697], ["O", "2i", 0.4223, 0.098, 0.6757], ["O", "2i", 0.4416, 0.2284, 0.1249]], "relaxed_in": "r²SCAN", "starting_structure": "a calculated one from the Materials Project"}, "values": {"electron_frohlich_coupling": 2.64, "electron_polaron_binding_meV": 111, "electron_polaron_mass_m_e": 0.71, "hole_frohlich_coupling": 7.88, "hole_polaron_binding_meV": null, "hole_polaron_mass_m_e": null, "mean_longitudinal_polar_phonon_meV": 40}, "ground_state": {"method": "r²SCAN", "program": "dft", "energy_above_hull_meV_per_atom": 0, "magnetic_order": "none"}, "notes_on_the_results": {"notes": ["ε∞ is 3.24 and ε₀ is 10.3, and 1/ε∞ − 1/ε₀, as a mean over directions, is 0.210. The longitudinal polar modes that screen most lie between 17 and 112 meV. One mean stands for them only roughly.", "Electrons, at Γ: the conductivity mass is 0.41, and α uses ⟨√m⟩² = 0.41. Summed over the polar modes, α is 2.64, and with a mean phonon of 40 meV the length √(ħ/2mω) is 15.2 Å. The polaron is bound by 111 meV, and its mass is 0.71.", "Holes, at a point near k = (−0.02, 0.32, 0.36): the conductivity mass is 2.5, and α uses ⟨√m⟩² = 3.6. Summed over the polar modes, α is 7.88, and with a mean phonon of 40 meV the length √(ħ/2mω) is 5.1 Å. The polaron is bound by 383 meV, and its mass is 170. With the band's anisotropy, the coupling adds to the polaron's mass, to first order, as α = 12.33 would in a round band. By direction and band, the masses run from about 0.86 to 18 or more, so one mass stands for them only roughly. The polaron's binding and mass count as no value, since so strongly coupled a carrier may well trap itself and hop, which a large polaron's model doesn't describe.", "Each band within 0.12 eV of an edge is calculated out to 0.4 Å⁻¹ from it, and interpolated smoothly between the calculated directions. The conductivity mass is from the carriers' mean squared speed in those bands, by Boltzmann's weights. Their kT is set to two fifths of the phonons' energy, so that a parabolic band's current would be carried at that energy.", "For the coupling and the range of masses, a band is taken as a parabola in each direction, which understates α and the polaron's mass where it flattens further out. Where it doesn't reach the phonons' energy, the parabola is fitted where it comes nearest to that, and is rough. In the coupling, a split-off band counts by its Boltzmann factor at 300 K, or is left out if it's over 0.04 eV away and flat in some direction. A polaron's mass is the conductivity mass times the factor that Feynman's whole solution gives for the ellipsoid that best fits its band."]}, "run_times": {"this_property": ["r²SCAN DFPT Γ-point phonons, permittivity and Born charges with their ground state (22 atoms, 36 k-points, further k-points of its own for the field's response): 51 s on 16 vCPUs (AMD EPYC).", "r²SCAN single point with band energies, 2 runs (22 atoms, 36 k-points): 30 s (bands at 189 k-points) and 42 s (bands at 392 k-points) on 16 vCPUs (Intel Xeon).", "Together these used 33 vCPU-minutes."]}}